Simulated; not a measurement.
{"formula": "Al4B6O15", "space_group": "R3", "property": "phonon spectrum", "method": {"name": "harmonic phonons by finite displacements in r²SCAN", "program": "The DFT code for the forces and phonopy 4.13 for the interpolation, with our own scripts for the force constants and sums", "known_error": "In our tests of r²SCAN on insulators without moments, the highest optical frequency at Γ, without any longitudinal shift, was typically 1.3% from the measured one (91 crystals) and the entropy at 298 K 1.2% (62), with nine in ten within about 6 and 4%, but one soft polar mode was 30% too low."}, "notes": ["The force constants are from frozen waves at 4 distinct wavevectors, on a superlattice that is at least 12 Å across.", "The LO–TO splitting is from Born charges and ε∞ found by perturbation theory with r²SCAN.", "The optical frequencies at Γ are without the shift of the longitudinal modes.", "The sums over the modes are given whether or not the crystal survives to each temperature, and leave out anharmonicity and thermal expansion.", "An instability between the calculated wavevectors could be missed, as could a weak one to a uniform strain.", "The Debye temperature is that of a Debye spectrum with the same mean frequency, and can lie far from the usual one, which rests on the sound waves.", "The dispersion's lines are in the reciprocal axes of the conventional cell, and run from Γ up to the wave that doubles the primitive cell. A point with * is interpolated, which is least sure for the lowest branches, and can make a real mode imaginary. At ζ = 0 the longitudinal modes have their shift for that direction.", "Wavevectors q are in the reciprocal axes of the conventional cell. After ≡ comes the shortest equivalent one.", "The remaining notes are on the crystal's structure and ground state.", "The gap in r²SCAN is typically 20 to 30% too narrow, by our tests."], "structure": {"cell": {"a": 11.44, "c": 6.48}, "sites": [["Al", "3a", 0, 0, 0], ["Al", "9b", 0.0243, 0.7675, 0.0578], ["B", "9b", 0.185, 0.0422, 0.3136], ["B", "9b", 0.1968, 0.1356, 0.6579], ["O", "9b", 0.0578, 0.155, 0.1805], ["O", "9b", 0.0702, 0.6844, 0.2594], ["O", "9b", 0.1549, 0.1176, 0.8594], ["O", "9b", 0.1622, 0.0274, 0.5254], ["O", "9b", 0.1748, 0.7979, 0.8999]], "relaxed_in": "r²SCAN", "starting_structure": "a calculated one from the Materials Project"}, "values": {"has_imaginary_modes": false, "highest_frequency_cm-1": 1500, "optical_frequencies_at_gamma_cm-1": [172, 172, 180, 233, 233, 236, 269, 280, 280, 292, 292, 319, 323, 332, 332, 346, 355, 356, 356, 395, 395, 402, 427, 427, 435, 440, 440, 466, 466, 472, 499, 525, 525, 542, 551, 551, 560, 594, 594, 618, 618, 618, 663, 671, 671, 693, 693, 715, 718, 718, 748, 757, 757, 761, 909, 915, 915, 1010, 1044, 1044, 1232, 1232, 1235, 1267, 1290, 1290, 1335, 1335, 1378, 1378, 1382, 1421], "highest_longitudinal_frequency_at_gamma_cm-1": 1500, "frequencies_at_zone_boundary_cm-1": {"q = (0, 1/2, 1) ≡ (1/2, 1/2, 0)": [83, 134, 150, 158, 188, 200, 208, 221, 222, 239, 262, 271, 289, 297, 317, 325, 331, 336, 347, 354, 363, 371, 381, 387, 401, 409, 414, 420, 430, 451, 472, 482, 485, 501, 511, 529, 542, 560, 571, 588, 594, 605, 616, 621, 631, 664, 668, 678, 692, 701, 706, 722, 741, 749, 756, 770, 786, 911, 921, 922, 1020, 1031, 1042, 1220, 1229, 1247, 1282, 1289, 1315, 1339, 1339, 1368, 1379, 1434, 1449], "q = (1/2, 0, 1/2)": [133, 147, 163, 172, 186, 192, 210, 230, 232, 254, 259, 273, 279, 298, 309, 316, 326, 330, 337, 345, 360, 370, 373, 386, 404, 418, 420, 429, 440, 441, 457, 465, 475, 504, 518, 532, 550, 560, 566, 577, 587, 601, 610, 630, 636, 665, 670, 675, 698, 701, 714, 738, 744, 751, 753, 760, 764, 909, 921, 928, 1025, 1031, 1042, 1226, 1242, 1268, 1275, 1286, 1310, 1343, 1355, 1362, 1385, 1428, 1476], "q = (0, 0, 3/2) ≡ (0, 1, 1/2)": [163, 167, 167, 189, 189, 194, 205, 205, 244, 244, 259, 266, 266, 280, 302, 302, 321, 338, 338, 339, 362, 377, 377, 399, 399, 414, 436, 440, 440, 460, 460, 462, 492, 515, 515, 534, 542, 542, 570, 573, 573, 583, 609, 609, 631, 660, 660, 679, 708, 708, 717, 743, 743, 751, 757, 763, 763, 898, 922, 922, 1027, 1027, 1050, 1238, 1238, 1260, 1269, 1269, 1314, 1350, 1350, 1368, 1417, 1430, 1430]}, "dispersion_cm-1": {"(ζ, 0, 0)": {"ζ = 0": [0, 0, 0, 172, 172, 180, 233, 234, 235, 269, 280, 280, 292, 292, 319, 323, 332, 335, 346, 355, 356, 357, 395, 402, 402, 427, 429, 435, 440, 442, 466, 472, 496, 499, 525, 534, 542, 551, 555, 560, 594, 603, 618, 618, 624, 663, 671, 679, 693, 706, 715, 718, 740, 748, 757, 761, 802, 909, 915, 916, 1010, 1044, 1044, 1232, 1235, 1238, 1267, 1290, 1313, 1335, 1350, 1378, 1382, 1421, 1449], "ζ = 3/4*": [110, 124, 144, 160, 169, 202, 209, 223, 226, 233, 258, 284, 296, 298, 312, 319, 331, 341, 343, 352, 363, 372, 383, 388, 400, 407, 419, 424, 432, 448, 463, 477, 494, 499, 516, 528, 538, 563, 574, 581, 594, 609, 615, 622, 631, 664, 667, 681, 691, 699, 702, 723, 741, 753, 757, 769, 783, 911, 917, 927, 1019, 1032, 1042, 1221, 1228, 1248, 1281, 1292, 1309, 1339, 1341, 1370, 1379, 1432, 1449], "ζ = 3/2": [83, 134, 150, 158, 188, 200, 208, 221, 222, 239, 262, 271, 289, 297, 317, 325, 331, 336, 347, 354, 363, 371, 381, 387, 401, 409, 414, 420, 430, 451, 472, 482, 485, 501, 511, 529, 542, 560, 571, 588, 594, 605, 616, 621, 631, 664, 668, 678, 692, 701, 706, 722, 741, 749, 756, 770, 786, 911, 921, 922, 1020, 1031, 1042, 1220, 1229, 1247, 1282, 1289, 1315, 1339, 1339, 1368, 1379, 1434, 1449]}, "(ζ, ζ, 0)": {"ζ = 0": [0, 0, 0, 172, 172, 180, 233, 234, 235, 269, 280, 280, 292, 292, 319, 323, 332, 335, 346, 355, 356, 357, 395, 402, 402, 427, 429, 435, 440, 442, 466, 472, 496, 499, 525, 534, 542, 551, 555, 560, 594, 603, 618, 618, 624, 663, 671, 679, 693, 706, 715, 718, 740, 748, 757, 761, 802, 909, 915, 916, 1010, 1044, 1044, 1232, 1235, 1238, 1267, 1290, 1313, 1335, 1350, 1378, 1382, 1421, 1449], "ζ = 1/3*": [71, 109, 132, 159, 174, 199, 217, 225, 231, 242, 264, 276, 296, 299, 313, 323, 330, 339, 347, 356, 362, 369, 382, 390, 400, 409, 415, 424, 438, 453, 464, 477, 492, 503, 511, 532, 541, 558, 567, 582, 595, 607, 613, 620, 629, 664, 669, 680, 692, 701, 708, 721, 741, 748, 756, 768, 790, 911, 920, 921, 1016, 1035, 1042, 1222, 1231, 1246, 1276, 1290, 1315, 1338, 1341, 1369, 1381, 1430, 1449], "ζ = 1/2": [83, 134, 150, 158, 188, 200, 208, 221, 222, 239, 262, 271, 289, 297, 317, 325, 331, 336, 347, 354, 363, 371, 381, 387, 401, 409, 414, 420, 430, 451, 472, 482, 485, 501, 511, 529, 542, 560, 571, 588, 594, 605, 616, 621, 631, 664, 668, 678, 692, 701, 706, 722, 741, 749, 756, 770, 786, 911, 921, 922, 1020, 1031, 1042, 1220, 1229, 1247, 1282, 1289, 1315, 1339, 1339, 1368, 1379, 1434, 1449]}, "(0, 0, ζ)": {"ζ = 0": [0, 0, 0, 172, 172, 181, 233, 233, 236, 269, 280, 280, 292, 292, 319, 324, 332, 332, 346, 356, 356, 361, 395, 395, 403, 427, 427, 436, 440, 440, 466, 466, 489, 499, 525, 525, 551, 551, 556, 594, 594, 606, 618, 618, 619, 664, 671, 671, 693, 693, 718, 718, 740, 755, 757, 757, 771, 911, 915, 915, 1029, 1044, 1044, 1232, 1232, 1256, 1290, 1290, 1335, 1335, 1355, 1378, 1378, 1394, 1500], "ζ = 3/4*": [138, 159, 160, 168, 175, 192, 203, 208, 238, 242, 256, 280, 296, 302, 306, 311, 318, 328, 342, 351, 354, 374, 379, 391, 408, 423, 423, 430, 433, 443, 447, 477, 479, 492, 500, 525, 537, 573, 573, 587, 595, 600, 620, 636, 638, 667, 670, 681, 694, 703, 710, 713, 736, 751, 761, 767, 771, 918, 920, 926, 1029, 1030, 1035, 1221, 1228, 1257, 1286, 1297, 1305, 1340, 1344, 1359, 1382, 1443, 1456], "ζ = 3/2": [163, 167, 167, 189, 189, 194, 205, 205, 244, 244, 259, 266, 266, 280, 302, 302, 321, 338, 338, 339, 362, 377, 377, 399, 399, 414, 436, 440, 440, 460, 460, 462, 492, 515, 515, 534, 542, 542, 570, 573, 573, 583, 609, 609, 631, 660, 660, 679, 708, 708, 717, 743, 743, 751, 757, 763, 763, 898, 922, 922, 1027, 1027, 1050, 1238, 1238, 1260, 1269, 1269, 1314, 1350, 1350, 1368, 1417, 1430, 1430]}}, "density_of_states": {"bin_width_cm-1": 100, "percent_of_modes": [1, 7, 11, 14, 12, 11, 10, 11, 0, 4, 4, 0, 7, 7, 3]}, "mean_frequency_cm-1": 636, "mean_frequency_by_element_cm-1": {"Al": 438, "B": 911, "O": 578}, "debye_temperature_of_the_mean_frequency_K": 1219, "widest_gap_cm-1": 170, "branch_groups": [{"branches": 45, "range_cm-1": [0, 644], "kinetic_energy_percent": {"O": 64, "Al": 25, "B": 11}}, {"branches": 12, "range_cm-1": [660, 802], "kinetic_energy_percent": {"O": 59, "B": 35}}, {"branches": 3, "range_cm-1": [898, 932], "kinetic_energy_percent": {"O": 86, "B": 10}}, {"branches": 3, "range_cm-1": [1010, 1050], "kinetic_energy_percent": {"O": 94}}, {"branches": 12, "range_cm-1": [1220, 1500], "kinetic_energy_percent": {"B": 70, "O": 30}}], "zero_point_energy_meV_per_atom": 118.2, "vibrational_free_energy_meV_per_atom": {"50 K": 118, "100 K": 118, "200 K": 114, "298 K": 107, "600 K": 56, "1000 K": -59}, "vibrational_entropy_J_per_K_mol_atoms": {"50 K": 0.2, "100 K": 1.4, "200 K": 5.5, "298 K": 10.0, "600 K": 21.8, "1000 K": 32.9}, "isochoric_heat_capacity_J_per_K_mol_atoms": {"50 K": 0.7, "100 K": 3.2, "200 K": 9.1, "298 K": 13.5, "600 K": 20.1, "1000 K": 22.9}, "isochoric_specific_heat_at_298_K_J_per_g_K": 0.815, "mean_on_site_force_constant_N_per_m": {"Al": 355, "B": 642, "O": 417}, "rms_displacement_along_one_axis_at_298_K_Å": {"Al": 0.06, "B": 0.068, "O": 0.072}, "rms_displacement_along_one_axis_at_0_K_Å": {"Al": 0.042, "B": 0.051, "O": 0.051}, "rms_displacement_by_axis_at_298_K_Å": {"Al": {"c": 0.056, "perpendicular to c": 0.062}, "B": {"c": 0.059, "perpendicular to c": 0.072}, "O": {"c": 0.062, "perpendicular to c": 0.077}}}, "ground_state": {"method": "r²SCAN", "program": "dft", "energy_above_hull_meV_per_atom": 0, "magnetic_order": "none"}, "notes_on_the_results": {"notes": ["The zone's boundary is listed only where a wave doubles the cell. The softest mode there has 60% of its kinetic energy on O, 25% on Al and 15% on B, and moves the atoms mostly perpendicular to c."]}, "run_times": {"this_property": ["r²SCAN single point, 51 runs (25 atoms, 40 k-points): 22 to 44 s each on 4 vCPUs (AMD EPYC), summing to 27 min.", "r²SCAN single point, 175 runs (50 atoms, 20 k-points): 10 to 30 s each on 16 vCPUs, summing to 39 min.", "r²SCAN DFPT permittivity and Born charges with their ground state (25 atoms, 54 k-points, further k-points of its own for the field's response): 9 s on 16 vCPUs (AMD EPYC).", "phonopy, phonon spectrum and thermal properties from given force constants (25 atoms): 14 s on 4 vCPUs (AMD EPYC).", "phonopy, phonon density of states from given force constants (25 atoms): 7 s on 4 vCPUs (AMD EPYC).", "phonopy, phonon dispersion from given force constants (25 atoms): 2 s on 4 vCPUs (AMD EPYC).", "Together these used 12 vCPU-hours."]}}